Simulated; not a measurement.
{"material": "amorphous SiO₂/largely crystalline HfO₂ with an oxide layer of 75% La and 25% Nb", "family": "dipole layers between amorphous silica and largely crystalline hafnia", "design": {"dopant": "Nb", "codopant": "La", "share": 75}, "added_cations_1e14_per_cm2": {"La": 5.44, "Nb": 1.81}, "method": "Learned potentials made this structure. NEP89 quenched the two films, and PET-MAD relaxed them, and then, with every mass set to 25 u, melted the middle of the stack at 5000 K, held it at 3200 K for 4.5 ps, cooled it to 1400 K in 9 ps and then to 100 K, and relaxed it. r²SCAN at 500 eV (PAW, Γ point, dipole correction) then relaxed it for up to 12 steps, towards 0.12 eV/Å. Atoms tagged 0 stayed where the potentials put them, and those tagged 2 moved as one body. The undoped stacks' and crystalline oxides' values were calculated beforehand in the DFT code, with the same PAW files. A threshold shift is the vacuum step of a blank, which is the same stack with a layer of HfO₂, less this stack's.", "check_against_measurements": "This method missed its check: for six elements, differences between mean shifts were 0.32 V off, where 0.25 was allowed and predicting no change gives 0.44. That supports a large change's direction, and not its size. The other quantities are unchecked. No measured shift was compared for Nb.", "limits": "There is no silicon channel, gate metal or fixed charge, and the layer was put at the interface by hand. The potentials have no explicit long-range electrostatics. PET-MAD's energies favour large dipoles more than r²SCAN's do, so it probably exaggerates differences between layers. The slab's free faces can set its gap. The melt's height is fixed by an assumed volume for each oxide, which the added thickness mostly repeats.", "note": "This is one small glass. Its step scatters from glass to glass by 0.6 to 1.2 V, depending on the layer, so only the mean of many is a prediction. A state's shares are as the DFT code divides it among the atoms, and another division would give other shares.", "zero_of_the_shifts": "The blank only adds HfO₂ to HfO₂, which should shift nothing, yet its vacuum step lies 0.26 ± 0.05 V from that of the stack with no layer, for an unknown cause. So the zero of these shifts is unsure by about that much, and those from the blank were mostly more negative than the measured ones.", "threshold_shift_of_all_cells_V": {"mean": -0.548, "standard_error": 0.065, "cells": 128, "mean_from_the_stack_with_no_layer": -0.283}, "r2SCAN": {"vacuum_step_hafnia_less_silica_eV": -1.702, "slab_gap_eV": 3.337, "highest_filled_state_shares": {"O": 0.96, "Si": 0.0, "Hf": 0.03, "La": 0.0, "Nb": 0.01}, "lowest_empty_state_shares": {"O": 0.33, "Si": 0.0, "Hf": 0.04, "La": 0.01, "Nb": 0.62}, "threshold_shift_V": 0.027, "largest_force_left_eV_per_angstrom": 0.115, "dopants": {"La": {"effective_coordination_number": 5.48, "oxygen_bond_angstrom": 2.426, "share_of_its_oxygens_on_Si": 0.6, "share_of_its_oxygens_on_Hf": 0.36}, "Nb": {"effective_coordination_number": 4.9, "oxygen_bond_angstrom": 1.937, "share_of_its_oxygens_on_Si": 0.22, "share_of_its_oxygens_on_Hf": 0.56}}, "Si_O_Si_bridges": 40, "oxygens_on_one_Si": 16, "O_O_bonds": 0}, "structure_from_the_learned_potentials": {"cell_angstrom": [10.5, 10.5, 30.0], "elements": "O O O Si O O O Si Si Si O O O O Si O O O O O O O O O O Si Si O O O Si Si O Si O O Si O O O Si Si Si O Si O O Si O O O O O O O O Si O Si O O Si Si O Si O Si Si O Si O O O Hf O O Hf O O Hf O O O Hf O O Hf Hf Hf O O Hf Hf O O O Hf Hf O O O O O O O Hf O Hf Hf Hf O O O O O O O Hf O O Hf O O Hf O Hf O O O Hf Hf O Hf O O O O O O O O Hf Hf O O O O O O O O La O La La Nb O La O Nb O O O La O La", "tags": "1001110110101101100000101001101011100010000010100111001000101100001101112212211111121222211122112122221221111212122211112211211111112121122221211111111111111111111111", "positions_angstrom": [[3.776, 7.248, 18.638], [8.244, 7.063, 5.31], [1.873, 1.411, 7.129], [2.27, 0.634, 13.838], [0.584, 2.779, 10.874], [2.617, 6.111, 10.172], [1.326, 9.439, 7.398], [6.367, 8.747, 14.225], [9.944, 2.786, 9.759], [7.905, 9.722, 8.606], [5.252, 5.932, 11.223], [9.821, 8.393, 6.588], [6.31, 9.365, 12.69], [0.675, 0.975, 14.11], [4.308, 3.884, 6.518], [2.402, 0.285, 12.254], [6.041, 2.768, 9.628], [9.495, 9.501, 8.935], [7.973, 9.884, 5.395], [5.726, 4.216, 5.795], [7.394, 2.097, 5.662], [3.8, 10.243, 7.624], [3.832, 3.856, 10.71], [7.485, 3.846, 7.712], [7.337, 5.688, 9.629], [7.238, 3.66, 6.099], [0.405, 1.994, 6.879], [3.025, 2.071, 14.058], [7.07, 3.91, 11.642], [1.698, 5.361, 7.865], [2.121, 5.768, 16.077], [2.68, 9.256, 8.246], [2.727, 9.95, 14.824], [3.177, 9.83, 11.16], [8.572, 2.071, 10.321], [7.784, 0.582, 7.725], [1.443, 4.853, 6.335], [3.001, 4.612, 5.824], [7.73, 6.321, 12.302], [8.394, 4.509, 5.32], [8.338, 4.94, 8.57], [3.43, 1.327, 7.519], [1.965, 6.646, 8.804], [0.536, 7.417, 8.861], [6.214, 10.268, 11.346], [4.382, 4.26, 8.122], [9.493, 4.328, 9.516], [0.031, 8.687, 7.991], [7.431, 8.528, 7.567], [2.373, 9.786, 9.757], [4.678, 10.392, 10.894], [3.496, 2.02, 17.064], [0.649, 3.451, 6.242], [0.347, 5.81, 5.531], [7.086, 9.803, 10.03], [4.195, 2.248, 6.431], [9.213, 5.822, 5.846], [9.158, 5.789, 7.473], [6.867, 5.567, 11.204], [9.852, 1.128, 5.998], [2.927, 5.437, 12.617], [10.268, 1.202, 15.476], [8.248, 0.815, 6.171], [3.086, 7.684, 8.186], [8.273, 8.459, 6.152], [10.147, 2.132, 8.274], [3.69, 5.421, 11.193], [4.519, 3.25, 9.384], [3.798, 1.894, 8.991], [7.105, 2.506, 10.782], [3.262, 8.361, 11.756], [6.671, 1.301, 11.803], [9.24, 0.992, 22.414], [5.316, 9.829, 23.115], [8.227, 9.585, 21.182], [4.042, 2.686, 24.312], [5.515, 6.149, 22.802], [0.564, 3.834, 19.389], [9.668, 7.721, 21.879], [1.645, 2.965, 17.755], [5.242, 4.432, 14.278], [10.01, 10.46, 16.503], [9.5, 6.6, 16.512], [2.936, 7.712, 24.059], [5.537, 9.658, 21.007], [1.148, 4.362, 22.619], [5.409, 2.616, 22.772], [7.869, 0.949, 23.95], [0.478, 6.358, 22.602], [5.576, 2.214, 20.654], [1.616, 9.035, 17.743], [10.395, 9.976, 18.491], [2.695, 4.365, 23.922], [3.496, 9.667, 24.507], [9.18, 3.874, 21.948], [7.294, 6.916, 21.753], [0.077, 2.56, 22.879], [5.055, 2.52, 18.817], [6.115, 8.098, 23.604], [6.964, 5.937, 24.3], [3.902, 4.269, 22.277], [6.43, 4.335, 22.395], [9.719, 4.319, 13.601], [8.83, 9.47, 23.913], [1.241, 8.307, 23.149], [5.393, 5.841, 18.794], [8.514, 5.858, 19.251], [7.113, 0.535, 20.241], [9.031, 3.808, 19.761], [8.091, 7.571, 23.474], [3.798, 0.772, 19.251], [9.238, 2.619, 24.432], [8.327, 9.788, 18.668], [1.564, 2.695, 24.484], [1.666, 6.121, 24.363], [1.22, 0.703, 22.944], [10.214, 8.033, 19.203], [8.25, 7.888, 20.125], [2.37, 4.158, 15.974], [6.376, 4.124, 18.971], [10.327, 9.799, 22.351], [3.969, 7.739, 22.401], [8.45, 1.972, 19.858], [2.326, 4.25, 20.726], [6.253, 0.006, 24.69], [4.496, 8.102, 20.423], [6.49, 6.517, 17.138], [3.324, 3.79, 19.078], [5.549, 7.299, 14.219], [1.676, 7.433, 18.988], [4.25, 2.988, 15.439], [2.664, 8.963, 20.296], [8.002, 4.263, 23.797], [0.415, 10.292, 20.498], [6.533, 0.888, 22.386], [1.55, 6.172, 20.762], [7.89, 8.588, 14.706], [6.763, 2.702, 24.28], [9.394, 5.995, 23.81], [3.919, 0.89, 22.436], [4.12, 5.977, 24.321], [2.349, 0.574, 20.5], [2.795, 1.086, 24.083], [6.214, 0.928, 18.33], [5.959, 2.043, 15.478], [8.92, 3.868, 17.634], [8.768, 1.544, 14.987], [1.785, 2.4, 21.243], [3.624, 6.49, 15.832], [1.263, 6.385, 14.829], [7.526, 5.219, 15.342], [3.567, 10.129, 17.144], [1.563, 6.006, 17.574], [3.072, 7.655, 13.796], [9.22, 6.585, 14.132], [8.307, 5.568, 17.311], [0.479, 2.39, 16.287], [7.584, 3.254, 14.036], [6.335, 7.654, 19.363], [5.536, 5.79, 15.54], [5.575, 9.595, 15.387], [1.313, 1.154, 18.605], [4.924, 4.499, 16.86], [7.436, 0.13, 16.472], [4.846, 6.068, 20.731], [1.204, 3.637, 12.873]]}, "structure_after_r2SCAN": {"cell_angstrom": [10.5, 10.5, 30.0], "elements": "O O O Si O O O Si Si Si O O O O Si O O O O O O O O O O Si Si O O O Si Si O Si O O Si O O O Si Si Si O Si O O Si O O O O O O O O Si O Si O O Si Si O Si O Si Si O Si O O O Hf O O Hf O O Hf O O O Hf O O Hf Hf Hf O O Hf Hf O O O Hf Hf O O O O O O O Hf O Hf Hf Hf O O O O O O O Hf O O Hf O O Hf O Hf O O O Hf Hf O Hf O O O O O O O O Hf Hf O O O O O O O O La O La La Nb O La O Nb O O O La O La", "tags": "1001110110101101100000101001101011100010000010100111001000101100001101112212211111121222211122112122221221111212122211112211211111112121122221211111111111111111111111", "positions_angstrom": [[3.877, 7.114, 18.333], [8.244, 7.063, 5.31], [1.873, 1.411, 7.129], [2.347, 0.487, 13.773], [0.62, 2.757, 10.852], [2.6, 6.07, 10.155], [1.326, 9.439, 7.398], [6.366, 8.635, 14.102], [9.966, 2.782, 9.758], [7.905, 9.722, 8.606], [5.293, 5.92, 11.13], [9.821, 8.393, 6.588], [6.34, 9.381, 12.639], [0.767, 0.893, 13.953], [4.308, 3.884, 6.518], [2.428, -0.25, 12.328], [6.048, 2.73, 9.566], [9.495, 9.501, 8.935], [7.973, 9.884, 5.395], [5.726, 4.216, 5.795], [7.394, 2.097, 5.662], [3.8, 10.243, 7.624], [3.863, 3.857, 10.705], [7.485, 3.846, 7.712], [7.354, 5.743, 9.575], [7.238, 3.66, 6.099], [0.405, 1.994, 6.879], [3.175, 1.883, 13.779], [7.111, 3.926, 11.532], [1.698, 5.361, 7.865], [2.195, 5.58, 15.781], [2.68, 9.256, 8.246], [2.754, 9.903, 14.885], [3.322, 9.613, 11.104], [8.596, 2.046, 10.305], [7.784, 0.582, 7.725], [1.443, 4.853, 6.335], [3.001, 4.612, 5.824], [7.766, 6.334, 12.221], [8.394, 4.509, 5.32], [8.338, 4.94, 8.57], [3.43, 1.327, 7.519], [1.965, 6.646, 8.804], [0.536, 7.417, 8.861], [6.23, 10.3, 11.322], [4.382, 4.26, 8.122], [9.479, 4.317, 9.523], [0.031, 8.687, 7.991], [7.431, 8.528, 7.567], [2.402, 9.703, 9.78], [4.689, 10.451, 10.889], [3.654, 1.883, 16.83], [0.649, 3.451, 6.242], [0.347, 5.81, 5.531], [7.089, 9.814, 10.015], [4.195, 2.248, 6.431], [9.213, 5.822, 5.846], [9.158, 5.789, 7.473], [6.893, 5.576, 11.141], [9.852, 1.128, 5.998], [2.996, 5.453, 12.582], [10.357, 1.086, 15.311], [8.248, 0.815, 6.171], [3.086, 7.684, 8.186], [8.273, 8.459, 6.152], [10.147, 2.132, 8.274], [3.735, 5.442, 11.151], [4.527, 3.243, 9.375], [3.798, 1.894, 8.991], [7.124, 2.508, 10.707], [3.627, 8.122, 11.556], [6.69, 1.332, 11.77], [9.429, 0.779, 22.142], [5.505, 9.615, 22.843], [8.382, 9.334, 20.954], [4.232, 2.473, 24.041], [5.704, 5.936, 22.53], [0.806, 3.626, 19.139], [9.845, 7.498, 21.621], [1.849, 2.756, 17.498], [5.336, 4.253, 13.991], [10.136, 10.321, 16.307], [9.461, 6.427, 16.431], [3.125, 7.498, 23.787], [5.71, 9.442, 20.724], [1.337, 4.149, 22.348], [5.598, 2.403, 22.5], [8.059, 0.736, 23.678], [0.667, 6.145, 22.33], [5.84, 2.074, 20.388], [1.699, 8.798, 17.48], [10.539, 9.772, 18.258], [2.885, 4.152, 23.65], [3.686, 9.453, 24.236], [9.384, 3.656, 21.676], [7.452, 6.683, 21.494], [0.266, 2.347, 22.607], [5.258, 2.31, 18.567], [6.304, 7.884, 23.332], [7.153, 5.723, 24.028], [4.091, 4.056, 22.005], [6.619, 4.121, 22.123], [9.772, 4.23, 13.475], [9.019, 9.257, 23.641], [1.43, 8.094, 22.878], [5.358, 5.588, 18.459], [8.682, 5.592, 19.084], [7.321, 0.318, 19.985], [9.3, 3.589, 19.489], [8.28, 7.358, 23.202], [3.948, 0.72, 19.07], [9.428, 2.406, 24.16], [8.463, 9.584, 18.45], [1.754, 2.482, 24.212], [1.855, 5.907, 24.091], [1.409, 0.49, 22.672], [10.346, 7.822, 18.97], [8.38, 7.644, 19.865], [2.428, 3.977, 15.563], [6.514, 3.968, 18.492], [10.516, 9.586, 22.079], [4.158, 7.526, 22.129], [8.664, 1.757, 19.58], [2.562, 4.084, 20.468], [6.442, -0.207, 24.418], [4.663, 7.887, 20.141], [6.476, 6.346, 16.865], [3.597, 3.714, 18.82], [5.541, 7.214, 13.997], [1.783, 7.201, 18.696], [4.391, 2.82, 15.169], [2.857, 8.814, 19.971], [8.191, 4.049, 23.526], [0.576, 10.096, 20.243], [6.722, 0.674, 22.114], [1.743, 5.981, 20.497], [7.889, 8.468, 14.592], [6.952, 2.488, 24.008], [9.583, 5.782, 23.538], [4.108, 0.676, 22.164], [4.31, 5.764, 24.049], [2.504, 0.394, 20.279], [2.984, 0.872, 23.811], [6.338, 0.668, 18.113], [6.102, 1.915, 15.316], [9.039, 3.65, 17.404], [8.863, 1.381, 14.804], [1.997, 2.226, 20.99], [3.644, 6.364, 15.522], [1.255, 6.262, 14.63], [7.561, 5.039, 15.151], [3.728, 9.897, 17.05], [1.695, 5.739, 17.316], [3.026, 7.686, 13.643], [9.265, 6.479, 14.022], [8.288, 5.312, 17.147], [0.558, 2.27, 16.129], [7.694, 3.096, 13.844], [6.464, 7.377, 19.099], [5.59, 5.65, 15.236], [5.585, 9.448, 15.294], [1.493, 0.94, 18.347], [4.892, 4.394, 16.528], [7.564, -0.062, 16.26], [4.924, 5.834, 20.433], [1.317, 3.628, 12.855]]}, "run_times": ["melt and quench of 2 cells with the learned potential PET-MAD, 64 runs (166 atoms): 2,450 to 6,468 s each on 4 vCPUs (AMD EPYC, Intel Xeon).", "r²SCAN relaxation, 128 runs (166 atoms): 124 to 1,191 s each on 16 vCPUs (AMD EPYC, Intel Xeon).", "HSE06 single point, 4 runs (166 atoms): 526 to 824 s each on 16 vCPUs (AMD EPYC, Intel Xeon)."]}